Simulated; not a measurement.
{"formula": "Ti3Pt4Bi2Sb2", "space_group": "I-42m", "property": "surface energy and band edges", "of": {"face": "(1 0 1)", "terminations": ["half a plane of Bi, with Pt at 0.75 Å beneath it as cut", "half a plane of Bi, with Pt at 0.75 Å beneath it as cut"]}, "method": {"name": "r²SCAN on a slab, with HSE06 for the band edges that are marked so", "program": "dft", "known_error": "In our tests on ten faces, ionisation energies were on average 0.4 eV off in HSE06 and 0.8 in r²SCAN, and up to 1.1 and 1.7 too low (MgO), and seven faces' affinities 0.3 and 0.4 eV off on average, and up to 0.9 and 1.2; the surface energy is untested."}, "notes": ["The band edges given are the crystal's own.", "The surface stress is rough: in our test on one face of a metal, it went from 0.8 to 1.9 N/m with the mesh and the thickness.", "The cut leaves half of one plane on each side, and a face that ends in a whole plane can have very different values.", "The slab's two sides end in the same planes, but their atoms may lie differently, so its energy and stress are their means, and any pair of numbers has one for each.", "The slab is bare and stoichiometric. A learned potential (PET-OMat) chose its cut and starting positions, from which r²SCAN relaxed it, with its middle held. A reconstruction may have been missed."], "caution": "Some of these results are doubtful; see the notes after them.", "values": {"mean_surface_energy_J_per_m2": 1.32, "ionisation_energy_eV": [4.5, 4.58], "electron_affinity_eV": [3.8, 3.88], "ionisation_energy_hse06_eV": [4.6, 4.69], "electron_affinity_hse06_eV": [3.64, 3.73], "work_function_eV": [4.33, 4.41], "mean_tensile_surface_stress_averaged_over_directions_N_per_m": 1.3, "outer_atoms_move_out_from_slab_middle_A": [{"Bi": -0.08}, {"Bi": -0.09}]}, "structure": {"cell": {"a": 6.258, "c": 12.417}, "sites": [["Ti", "2a", 0, 0, 0], ["Ti", "4d", 0, 0.5, 0.25], ["Pt", "8i", 0.2304, 0.2304, 0.1356], ["Bi", "4c", 0, 0.5, 0], ["Sb", "4e", 0, 0, 0.2688]], "relaxed_in": "r²SCAN", "starting_structure": "a calculated one from the Open Quantum Materials Database", "slab": {"atoms": 66, "thickness_A": 16.8, "surface_cell": {"a": 7.62, "b": 11.68, "gamma": 102.3}}}, "ground_state": {"method": "r²SCAN", "program": "dft", "energy_above_hull_meV_per_atom": 16, "magnetic_order": "none"}, "notes_on_the_results": {"notes": ["The slab has next to no gap, because its faces have states of their own or charge passes between them. Moments or a larger reconstruction could open a gap and lower the energy.", "HSE06 was run on a mesh that is coarse for a slab with no gap, so its band edges are less sure.", "The final run, on a finer mesh than the relaxation's, leaves forces of up to 0.08 eV/Å, so the moves are rough.", "The cut breaks 4.6 Pt–Bi (2.79 Å), 4.6 Pt–Sb (2.67 Å), 4.6 Ti–Bi (3.10 to 3.13 Å), 4.6 Ti–Pt (2.64 Å) and 4.6 Ti–Sb (3.14 Å) bonds per nm², for the two new faces together.", "The values leave out spin–orbit coupling, which takes the crystal's gap from 0.70 to 0.66 eV, and can move both band edges.", "Another cut of this face gives 1.33 J/m², as the mean of its two sides.", "Another cut of this face gives 1.33 J/m².", "The remaining notes are on the crystal's structure and ground state.", "Without spin–orbit coupling, a narrow gap in r²SCAN of a compound of Sb, Te, Hg or Tl can be too wide as well as too narrow."]}, "run_times": {"this_property": ["The learned potential PET-OMat, first guess at the structure, which DFT may not use (11 atoms): 13 s on 4 vCPUs (AMD EPYC).", "The learned potential PET-OMat, screening and relaxations of candidate slabs, 3 runs (at most 128 atoms): from 35 s (1 face) to 4.8 min (12 faces) on 16 vCPUs, summing to 6.7 min.", "r²SCAN single point, 32 runs: from 24 s (22 atoms, 12 k-points, cell with vacuum) to 10 min (66 atoms, 45 k-points, cell with vacuum) on 16 vCPUs (Intel Xeon), summing to 67 min.", "r²SCAN single point, 5 runs: from 26 s (11 atoms, 128 k-points) to 98 s (22 atoms, 105 k-points) on 4 vCPUs (Intel Xeon), summing to 4.7 min.", "r²SCAN relaxation in a fixed cell, 16 runs (cell with vacuum): from 44 s (22 atoms, 12 k-points, 6 steps) to 6.5 min (66 atoms, 18 k-points, 4 steps) on 16 vCPUs (Intel Xeon), summing to 39 min.", "HSE06 single point with band energies (11 atoms, 75 k-points, bands at 6 k-points): 65 s on 16 vCPUs (Intel Xeon).", "r²SCAN single point with band energies (11 atoms, 75 k-points, bands at 1 k-point): 15 s on 4 vCPUs (Intel Xeon).", "r²SCAN single point with band energies, 3 runs (66 atoms, cell with vacuum): from 4.7 min (15 k-points, bands at 14 k-points) to 10 min (45 k-points, bands at 17 k-points) on 16 vCPUs (Intel Xeon), summing to 20 min.", "HSE06 single point, 6 runs (cell with vacuum): from 3.5 min (22 atoms, 12 k-points) to 12 min (44 atoms, 8 k-points) on 16 vCPUs (Intel Xeon), summing to 51 min.", "Together these used 50 vCPU-hours.", "These runs were for 7 cuts of its faces together."]}}